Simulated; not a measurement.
{"formula": "Ba4TiSb4", "space_group": "P4_2/nmc", "property": "self-trapping of a carrier as a small polaron", "of": {"carrier": "electron"}, "method": {"name": "r²SCAN+rVV10 supercell at one k-point, searched from several distortions in PBEsol, with the carrier's self-interaction avoided by taking its energy from an orbital of the distorted, neutral cell and its forces from a run with a twentieth of it", "program": "VASP 6.6.1, with our DFT code for the permittivities", "known_error": "In 34 cases in oxides and halides, of which only three were free holes, it agreed with measurement on whether a carrier traps itself."}, "notes": ["A starting distortion around a single atom was calculated for Ti and Ba, and for no other element.", "The values leave out spin–orbit coupling.", "The remaining notes are on the crystal's structure and ground state.", "Without spin–orbit coupling, a narrow gap in r²SCAN+rVV10 of a compound of Sb, Te, Hg or Tl can be too wide as well as too narrow.", "With spin–orbit coupling a gap in r²SCAN+rVV10 is usually too narrow, so it needn't be nearer the real one than the gap without."], "structure": {"origin_choice": 2, "cell": {"a": 9.975, "c": 7.267}, "sites": [["Ba", "8g", 0.25, 0.0228, 0.5653], ["Ti", "2a", 0.75, 0.25, 0.75], ["Sb", "8g", 0.25, 0.5249, 0.0484]], "relaxed_in": "r²SCAN+rVV10", "starting_structure": "a calculated one from the Alexandria database"}, "values": {"trapping_energy_eV": 0.0}, "ground_state": {"method": "r²SCAN+rVV10", "program": "our DFT code", "energy_above_hull_meV_per_atom": 17, "magnetic_order": "none"}, "notes_on_the_results": {"notes": ["The supercell has 54 atoms, and its images lie 10.0 Å apart. In that cell, at one mean-value k-point, away from Γ, VASP relaxed two starting distortions with PBEsol, in which none bound the electron, and then the likeliest of them with r²SCAN+rVV10. In r²SCAN+rVV10, at that k-point, the undistorted cell's lowest empty orbital is 57% on Ti, 37% on Ba and 6% on Sb, counting only what lies within spheres about the atoms, which would miss much of it if it is s-like.", "No self-trapped electron was found. From the likeliest starting structure it spread too far to count as localised in both functionals, even when the forces that it exerts on the atoms were artificially increased. So the trapping energy is given as 0. A large polaron, wider than the cell, isn't ruled out.", "The remaining notes are on the crystal's structure and ground state.", "Another structure of this formula, one built by analogy with a form of Ba₄TiAs₄, in space group P-43n, lies 17 meV per atom below the crystal."]}, "run_times": {"this_property": ["Our DFT code, r²SCAN single point, 2 runs (18 atoms): 16 s (16 k-points) and 27 s (54 k-points) on 4 vCPUs (AMD EPYC).", "Our DFT code, r²SCAN single point with band energies, 3 runs (18 atoms, 54 k-points): from 12 s (bands at 9 k-points) to 19 s (bands at 38 k-points) on 16 vCPUs (AMD EPYC), summing to 43 s.", "Our DFT code, r²SCAN DFPT Γ-point phonons, permittivity and Born charges with their ground state (18 atoms, 54 k-points, further k-points of its own for the field's response): 1.8 min on 16 vCPUs (AMD EPYC).", "pydefect, finite-size charge corrections, 2 runs: 2 s each on 4 vCPUs."]}}